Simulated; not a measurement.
{"formula": "SrYb(CN2)Br2", "space_group": "Cm", "property": "refractive index and optical absorption", "method": {"name": "r²SCAN with spin–orbit coupling, by independent particles, with the shift that would give HSE06's gap without the coupling, and without excitons, local fields or phonons", "program": "dft", "known_error": "We have no test on compounds of ytterbium, and in our tests on 54 other crystals with direct gaps over 1.2 eV, it missed the refractive index measured below the gap by 3% on average."}, "notes": ["Each transition is smeared by 0.1 eV, which limits how well an onset is placed.", "HSE06 puts ytterbium's filled 4f levels too high, so a gap that starts from them is too narrow, and far too narrow with the coupling.", "The remaining notes are on the crystal's structure and ground state.", "r²SCAN binds trivalent Yb too weakly, by about 0.6 eV for each Yb atom beyond its usual error, and divalent YbCl₂ by 0.4, in our tests against measurement.", "r²SCAN puts ytterbium's filled 4f states too high, so the real gap may be much wider than r²SCAN's.", "With spin–orbit coupling a gap in r²SCAN is usually too narrow, so it needn't be nearer the real one than the gap without."], "caution": "Some of these results are doubtful; see the notes after them.", "structure": {"cell": {"a": 9.752, "b": 4.179, "c": 7.426, "beta": 97.51}, "sites": [["Sr", "2a", 0, 0, 0], ["Yb", "2a", 0.3663, 0, 0.5738], ["C", "2a", 0.6806, 0, 0.7728], ["N", "2a", 0.5643, 0, 0.8198], ["N", "2a", 0.7969, 0, 0.7245], ["Br", "2a", 0.0548, 0, 0.4437], ["Br", "2a", 0.3102, 0, 0.1469]], "relaxed_in": "r²SCAN", "starting_structure": "a calculated one from the Open Quantum Materials Database"}, "values": {"refractive_index_at_long_wavelengths": 1.91, "electronic_permittivity": 3.64, "refractive_index_at_589_nm": 2.0, "refractive_index_at_589_nm_by_polarisation": {"at 23° from c": 1.91, "along b": 1.93, "at 15° from a": 2.16}, "birefringence_at_long_wavelengths": 0.221, "birefringence_at_589_nm": 0.246, "abbe_number": null, "onset_of_direct_absorption_at_1_per_μm_eV": 2.71, "onset_above_band_gap_eV": 0.27, "onset_of_direct_absorption_at_10_per_μm_eV": 2.93, "direct_absorption_at_589_nm_per_μm": 0, "efficiency_of_an_ideal_solar_cell_0.5_μm_thick_by_direct_absorption_percent": 8.9}, "ground_state": {"method": "r²SCAN", "program": "dft", "energy_above_hull_meV_per_atom": 34, "magnetic_order": "none"}, "notes_on_the_results": {"notes": ["The shift to HSE06's gap, of 2.04 eV, is probably set by d or f levels. It would then be false for the other transitions, and this spectrum far from the real one.", "Every transition is moved up by 2.04 eV, which without the coupling would make the least direct gap 2.97 eV, as in HSE06. The coupling narrows r²SCAN's least direct gap by 0.48 eV, to 0.45 eV, which the shift makes 2.49 eV. It narrows r²SCAN's band gap by 0.47 eV, and the same change turns the 2.91 eV in HSE06 into 2.44 eV.", "The polarisations' onsets lie close together: their spread, from where one reaches 1 per μm to where all do, is 0.08 eV.", "Up to 9 eV, the mean ε₂, smoothed by 0.1 eV, has peaks of 2.2 at 3.1 eV and 0.90 at 4.4 eV.", "The mean index rises by 0.1379 from 656 to 486 nm, for an Abbe number of 7.3, which doesn't count, since the crystal absorbs at or near those wavelengths.", "Sunlight (AM1.5G) offers 7.0 mA/cm² above the band gap of 2.44 eV, of which a film 500 nm thick on a mirror, with no reflection at its front, absorbs 4.6 by direct transitions. With only the radiative loss of a perfect absorber with that gap, a film's efficiency would be 8.9%. That is as uncertain as the absorption near the edge.", "Without the coupling, by the same functional and shift, absorption would reach 1 per μm at 3.23 eV, which is 0.32 eV above its band gap of 2.91 eV; the index at 589 nm would be 1.94; the Abbe number would be 16.7; a film's efficiency would be 2.8%.", "Local fields, which are strong in a molecule or a molecular ion, would lower the index most along its bonds, and can halve the birefringence. The shift exceeds the unshifted direct gap with the coupling, so the strength of the absorption near the edge is uncertain. r²SCAN misplaces the f levels of Yb, so the transitions from or to them are unreliable.", "HSE06's own gap with the coupling is 2.30 eV, where this spectrum takes 2.44."]}, "run_times": {"this_property": ["r²SCAN single point (7 atoms, 72 k-points): 10 s on 4 vCPUs (Intel Xeon).", "HSE06 single point with band energies (7 atoms, 98 k-points, bands at 7 k-points): 2.6 min on 16 vCPUs (Intel Xeon).", "r²SCAN+SOC single point with band energies (7 atoms, 98 k-points, with a search for the band edges over many further k-points): 24 s on 16 vCPUs (Intel Xeon).", "r²SCAN+SOC single point with independent-particle optics (7 atoms, 192 k-points, 5,184-point k-mesh for the optics, 78 empty bands): 29 min on 32 vCPUs (Intel Xeon).", "r²SCAN single point with independent-particle optics (7 atoms, 192 k-points, 5,184-point k-mesh for the optics, 70 bands): 66 s on 16 vCPUs (AMD EPYC).", "r²SCAN single point with independent-particle optics (7 atoms, 225 k-points, 70 bands, k·p interpolation between the k-points): 74 s on 4 vCPUs (Intel Xeon).", "Together these used 17 vCPU-hours."]}}